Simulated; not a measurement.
{"formula": "YBi2O4Br", "space_group": "P4/mmm", "property": "quasiparticle band gap", "method": {"name": "G₀W₀ from r²SCAN, without phonons or spin–orbit coupling, but for the values that name the coupling", "program": "dft", "known_error": "In our tests on nine simple compounds of Tl, Pb or Bi, G₀W₀ from r²SCAN was 0.3 eV too wide on average with spin–orbit coupling."}, "notes": ["For the gap with spin–orbit coupling, each band edge is moved as the coupling moves it in r²SCAN.", "Excitons absorb light below this gap: by some tens of meV in a covalent semiconductor, by up to several tenths of an eV in an oxide, and by 1 to 4 eV where molecular ions or separate groups, such as NO₂⁻ or VO₄³⁻, hold them.", "The DFT code gives the quasiparticle levels, and our own scripts extrapolate them in plane waves and k-points and interpolate them onto a denser mesh of k-points."], "caution": "Some of these results are doubtful; see the notes after them.", "structure": {"cell": {"a": 3.879, "c": 9.26}, "sites": [["Y", "1a", 0, 0, 0], ["Bi", "2h", 0.5, 0.5, 0.2679], ["O", "4i", 0, 0.5, 0.1488], ["Br", "1b", 0, 0, 0.5]], "relaxed_in": "r²SCAN", "starting_structure": "a measured one from the Crystallography Open Database"}, "values": {"band_gap_eV": 2.73, "gap_type": "indirect", "valence_top_at": "R", "conduction_bottom_at": "Γ", "least_direct_gap_eV": 3.16, "least_direct_gap_at": "Γ", "numerical_error_eV": 0.08, "quasiparticle_weight_at_valence_top": 0.78, "quasiparticle_weight_at_conduction_bottom": 0.83, "gap_between_the_same_states_in_r²SCAN_eV": 1.81, "gap_between_the_same_states_with_bare_exchange_eV": 8.3, "band_gap_with_spin_orbit_eV": 2.51, "least_direct_gap_with_spin_orbit_eV": 2.96}, "ground_state": {"method": "r²SCAN", "program": "dft", "energy_above_hull_meV_per_atom": 0, "band_gap_eV": 1.81, "band_gap_with_spin_orbit_eV": 1.59, "magnetic_order": "none"}, "notes_on_the_results": {"notes": ["Those differ slightly, which adds to the error of any difference between the runs, and can by itself fail a check.", "On 64 k-points, with the screening and the empty bands cut off at 100 eV, G₀W₀'s gap is an unconverged 2.31 eV. Extrapolating the mesh, from 16 and 64 points, changes that by +0.01 eV. Extrapolating the basis, by runs with harder PAW files and cutoffs of up to 260 eV on a coarser mesh, and by a remainder that is fitted to higher cutoffs in small cells, changes it by +0.42 eV. The numerical error is about ±0.08 eV, mostly from the basis."]}, "run_times": {"this_property": ["G₀W₀@r²SCAN quasiparticle energies with their ground state, 3 runs (8 atoms, 352 bands, 100 eV screening cutoff): from 6 s (4 k-points) to 41 s (64 k-points) on 4 vCPUs (Intel Xeon), summing to 62 s.", "G₀W₀@r²SCAN quasiparticle energies with their ground state, 3 runs (8 atoms, 4 k-points): from 50 s (389 bands, 105 eV screening cutoff) to 7.0 min (1,375 bands, 260 eV screening cutoff) on 4 vCPUs (Intel Xeon), summing to 9.8 min.", "r²SCAN single point with band energies (8 atoms, 72 k-points, bands at 6 k-points): 10 s on 4 vCPUs (Intel Xeon).", "r²SCAN+SOC single point with band energies (8 atoms, 72 k-points, with a search for the band edges over many further k-points): 7 s on 16 vCPUs (AMD EPYC).", "Together these used 46 vCPU-minutes."]}}